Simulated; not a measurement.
{"formula": "SrFePdP", "space_group": "P4/nmm", "property": "magnetocrystalline anisotropy and orbital moments", "method": {"name": "r²SCAN with spin–orbit coupling, in the projected form, by second variation, summed by tetrahedra", "program": "dft", "known_error": "On 20 ferromagnetic metals in our tests, given their measured structures and orders, it had the measured easy direction for 16 and the anisotropy constant within a factor of two for 10, but another order can reverse its sign. r²SCAN has no unique form for spins that can tilt. On 60 random magnets with small cells, in the DFT code but with smearing, older PAW data and coarser k-meshes, the spin–orbit part in its multicollinear form, which we trust less, differed from the projected form's by a median of 21%, and had the other sign for 6. In the projected form, second variation came within 10% of self-consistent runs for 56 of the 58 of those that had both."}, "notes": ["In the calculated order, spins are opposed in half of the Fe–Fe pairs at 2.71 Å and in all at 3.83 Å. The real crystal's pattern can be another.", "The anisotropy is for 0 K, and includes the dipolar energy. We haven't tested the orbital moments against measurements.", "The remaining notes are on the crystal's structure and ground state.", "r²SCAN puts the magnetic metals Cr, Fe and Co too low in energy beside many of their compounds, so one that has been made can seem unstable, most of all where that element is among its competing phases.", "In square sheets of Fe in tetrahedra, r²SCAN gives moments that are too large, and often a gap. Real crystals with such sheets are mostly metals, with smaller moments or, as in FeSe and LiFeAs, no magnetic order.", "r²SCAN can give a metal moments that are too large, or that the real one lacks, and can choose the wrong order."], "caution": "The crystal's structure or ground state is in some doubt; see the notes after the results.", "values": {"anisotropy_constant_MJ_per_m3": 0.13, "anisotropy_energy_meV_per_magnetic_atom": 0.063, "easy_axis": "[1 −1 0]", "hard_axis": "[110]", "direction_is_clear_of_the_k_point_error": true, "orbital_moments_μB": {"spins along [1 −1 0]": {"Fe": 0.053}, "spins along c": {"Fe": 0.049}}}, "structure": {"origin_choice": 2, "cell": {"a": 3.83, "c": 10.766}, "sites": [["Sr", "2c", 0.25, 0.25, 0.2719], ["Fe", "2a", 0.75, 0.25, 0], ["Pd", "2b", 0.75, 0.25, 0.5], ["P", "2c", 0.25, 0.25, 0.881]], "relaxed_in": "r²SCAN", "starting_structure": "a calculated one from the Alexandria database"}, "ground_state": {"method": "r²SCAN", "program": "dft", "energy_above_hull_meV_per_atom": 187, "magnetic_order": "antiferromagnetic"}, "notes_on_the_results": {"notes": ["Spin–orbit coupling is added to the collinear state by second variation. In r²SCAN the spin moments within atomic spheres are Fe ±2.50 μB.", "The easiest direction is [1 −1 0]. Spins along c cost 0.063 meV per magnetic atom more, and along [110], the hardest, 0.084. The barrier between the first two is K = 0.127 MJ/m³, to within about 0.016 from the k-points and how they are summed. The order has less symmetry than the crystal, and these directions are for one of its domains.", "In meV per magnetic atom, the energy along c less that along [1 −1 0] is made of +0.0248 from spin–orbit coupling in second variation with smearing, +0.0033 from removing the smearing and +0.0344 from the dipolar fields between the atoms (without a sample's shape). Half the change in each element's spin–orbit energy is Sr +0.0010, Fe +0.0196, Pd −0.0038, P +0.0112. That splits what two elements cause together equally between them, and would add up to the first part if second order were exact.", "Orbital moments are means over a site's atoms, projected on orthogonalised (Löwdin) atomic orbitals, in second variation, and positive where parallel to the atom's spin.", "The dipolar part is summed over the spin density of the run without spin–orbit coupling. It leaves out each atom's field on itself, taking an atom to be all the points that lie nearest to it. With touching spheres as the atoms, it would be +0.0326 meV per magnetic atom, in place of +0.0344.", "In its projected form, r²SCAN sees the spin density only along the direction that is being tested, so a tilt of the spins away from that direction has no exchange field.", "The finest k-mesh has 1,176 points. The directions' energies are summed on it by tetrahedra, which have no smearing but converge more slowly with the k-mesh. The density, the spin and orbital moments and the elements' shares have a Gaussian smearing of 0.1 eV. The PAW data and the cutoff, of 561 eV, are the defaults of the DFT code.", "The remaining notes are on the crystal's structure and ground state.", "In its magnetic order, a distortion strains the crystal by up to 0.9%, which is averaged out in the structure that is given."]}, "run_times": {"this_property": ["r²SCAN single point (16 atoms, 147 k-points, spin-polarised): 27 s on 8 vCPUs (Intel Xeon).", "NumPy and SciPy, dipolar sum over the spin density: 6 s on 8 vCPUs (Intel Xeon).", "r²SCAN single point with force-theorem magnetic anisotropy, continued from the converged state (16 atoms, 147 k-points, 1,176-point k-mesh for the non-self-consistent bands, spin-polarised): 5.5 min on 8 vCPUs (Intel Xeon).", "Together these used 48 vCPU-minutes."]}}